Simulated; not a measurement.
{"formula": "Ca2LaNbO6", "space_group": "R3", "property": "point defect", "of": {"defect": "La on Ca's site", "site": ["Ca", "3a", 0, 0, 0]}, "method": {"name": "r²SCAN supercell at one k-point, searched from several starting structures in PBEsol, relaxed in VASP, given its energies by single points in our DFT code, corrected for its size, and set against HSE06's band edges", "program": "VASP 6.6.1 for the supercells' structures, with our DFT code for their energies, our DFT code for the band edges and the permittivity, and pydefect 0.10.1 for the correction", "known_error": "This sort of defect wasn't checked systematically, but donors' levels deeper than 0.1 eV were 0.4 eV from measured ones on average, and anion vacancies' 0.6 eV; formation energies were 0.5 eV off for Schottky and Frenkel pairs, nearly all in halides, and a like calculation of neutral oxygen vacancies was 0.8 eV off. All those tests but the oxygen vacancies' had VASP's energies for the supercells, and not our DFT code's. The cells weren't relaxed again in our DFT code, which would usually change the energies only slightly. A capture's relaxation and emission peak are more sensitive to that."}, "notes": ["Only the nearest neighbours are listed, so longer bonds may be left out. In such a compound of Nb, HSE06's gap may be too wide as well as too narrow, and the levels' depths err with it. The edges' error also passes into the formation energies of charged states, and of those with a shallow or localised carrier.", "The remaining notes are on the crystal's structure and ground state.", "The crystal lies 60 meV per atom above another structure of this formula, one built by analogy with a form of Ca₂NdNbO₆, in space group Pc.", "In a wide-gap oxide of Ti, V, Nb, Ta, Mo or W, the gap in r²SCAN is typically 0 to 15% below the measured edge of absorption, by our tests."], "caution": "Some of these results are doubtful; see the notes after them.", "values": {"host_band_gap_eV": 5.32, "stable_charges": [1, 0], "further_charges_may_be_stable": true, "transition_levels": [{"charges": "+1/0", "above_valence_band_eV": 4.61, "below_conduction_band_eV": 0.71}], "formation_energy_with_fermi_level_at_valence_band_top_eV": {"+1": -3.52, "0": 1.09}, "formation_energy_with_fermi_level_in_mid_gap_eV": -0.86, "growth_for_these_energies": {"favours_the_defect": "most", "chemical_potentials_from_elements_at_0_K_eV": {"La": -2.67, "Ca": -2.02}, "in_equilibrium_with": ["the phases into which the crystal would decompose, in its place", "solid CaO from the Materials Project", "solid Ca₄Nb₂O₉ from the Materials Project", "solid La₃NbO₇ from the Materials Project", "solid CaNb₂O₄ from the Materials Project"]}, "opposite_growth": {"chemical_potentials_from_elements_at_0_K_eV": {"La": -7.65, "Ca": -5.34}, "in_equilibrium_with": ["the phases into which the crystal would decompose, in its place", "O₂ gas at 1000 K and 1 bar", "solid CaO from the Materials Project", "solid Ca₄Nb₂O₉ from the Materials Project", "solid La₃NbO₇ from the Materials Project"], "adds_to_formation_energy_eV": 1.66}, "unpaired_electrons": {"+1": 0, "0": 1}, "capture_of_a_carrier": {"charge_before": 0, "captures": "hole", "zero_phonon_line_eV": 4.61, "relaxation_energy_eV": 0.75, "mean_phonon_energy_meV": 80, "huang_rhys_factor": null, "classical_barrier_to_nonradiative_capture_eV": 4.95, "emission_peak_if_radiative_eV": 3.86, "emission_width_at_300_K_eV": 0.6}}, "structure": {"cell": {"a": 5.771, "c": 14.967}, "sites": [["Ca", "3a", 0, 0, 0], ["Ca", "3a", 0, 0, 0.4956], ["La", "3a", 0, 0, 0.2241], ["Nb", "3a", 0, 0, 0.71], ["O", "9b", 0.0163, 0.3926, 0.4383], ["O", "9b", 0.066, 0.6712, 0.2839]], "relaxed_in": "r²SCAN", "starting_structure": "a calculated one from the Alexandria database"}, "ground_state": {"method": "r²SCAN", "program": "our DFT code", "energy_above_hull_meV_per_atom": 60, "magnetic_order": "none"}, "notes_on_the_results": {"notes": ["Charges from +1 to −1 were calculated, in a supercell of 60 atoms whose images lie 10.1 Å apart. There, at one mean-value k-point, away from Γ, VASP relaxed eleven defect structures with PBEsol, and then, with r²SCAN, the best at each charge that the defect held. A relaxation stops, often at its first step in the second functional, once it is predicted to gain under 4 meV more in the first or 8 meV in the second, and that gain is counted. One that runs out of steps may have up to 50 meV left. The size correction (after Kumagai and Oba) uses a static permittivity of 21. Of two sites it is on the one that is lowest at a charge of +1, by 0.01 eV in PBEsol. Its other charges were started only there, and on another site its levels may differ.", "Aligned by the mean electrostatic potential, HSE06's valence-band top lies 0.71 eV below r²SCAN's, and its conduction-band bottom 0.42 eV above r²SCAN's, whose gap is 4.20 eV with the supercell's settings. Unless it is said below, a deep level stays put while those edges move, so its depth changes by that edge's shift.", "The formation energies and levels are from single points in our DFT code with r²SCAN, at the same k-point, on the structures that VASP relaxed: the perfect cell's and the defect's at charges of +1 and 0. The elements' energies are our DFT code's too, as the chemical potentials are. The structures, the spins, the orbitals that decide which states count and the relaxation that follows a capture are VASP's. So are r²SCAN's own gap and band edges above, and the energy by which the perfect crystal traps a carrier, which therefore compares only roughly with the energies here.", "At a charge of +1, it has 6 O at 2.31 to 2.56 Å, where Ca had 6 O at 2.27 to 2.44 Å, and lies 0.3 Å off the site. At a charge of 0, with one unpaired electron and 74% of the atoms' spin on one Nb, it has 6 O at 2.29 to 2.61 Å, where Ca had 6 O at 2.27 to 2.44 Å, and lies 0.3 Å off the site.", "These energies put the crystal 56 meV per atom above its competing phases of other formulas, so it is taken as level with them, which narrows the chemical potentials' range or fixes them.", "At a charge of 0 the defect can capture a hole from the valence-band top, which frees 4.61 eV. The atoms then move, by 3.6 amu^½ Å in mass-weighted distance, and give 0.75 eV to phonons, so the emission peaks at 3.86 eV. Of that relaxation, 0.32 eV is the correction for the cell's size, mostly for the ions' polarisation beyond it. The motion and its forces are only those within the cell. By the forces that set off that motion, the phonons' mean energy is 80 meV, and so the Huang–Rhys factor is 9.4. That makes the band 0.58 eV wide at half its height in the cold, and 0.60 eV at 300 K. The two states' parabolas cross 5.0 eV up, which is the classical barrier to capture without light. Any error in HSE06's gap passes into these energies. Stiff modes rule the phonons' mean energy, and far softer ones the atoms' motion, so that Huang–Rhys factor can't be trusted. The hole is taken from its band's edge, though by this method it first traps itself in this crystal, by 0.74 eV, which would lower the zero-phonon line by as much. In our tests in GaN, this method's emission peaks were 0.15 to 0.9 eV too low.", "Where La has a partly filled d or f shell, its levels are less sure, since r²SCAN misplaces such a shell. At a charge of −1 the extra electrons spread widely from each of the search's usual starting structures that settled in PBEsol, whose conduction band lies too low. A DX centre isn't ruled out.", "O₂ is taken as no richer than at 1000 K and 1 bar, and all else is at 0 K. With the Fermi level less than 3.52 eV above the valence-band top its energy is below zero, so it would form until it had pushed the Fermi level back. No growth is in equilibrium with so unstable a crystal. Its own atoms' chemical potentials are on average 0.06 eV higher than those that are used, and one element's may be many times that, which would shift the formation energies, but not the levels."]}, "run_times": {"this_property": ["Our DFT code, r²SCAN single point (10 atoms, 4×4×4 k-mesh): 8 s on 4 vCPUs (AMD EPYC).", "Our DFT code, HSE06 single point with band energies (10 atoms, 50 k-points, bands at 6 k-points): 46 s on 16 vCPUs (AMD EPYC).", "Our DFT code, r²SCAN single point with band energies (10 atoms, 5×5×5 k-mesh, bands at 4 k-points): 9 s on 4 vCPUs (AMD EPYC).", "Our DFT code, r²SCAN DFPT Γ-point phonons, permittivity and Born charges with their ground state (10 atoms, 4×4×4 k-mesh, further k-points of its own for the field's response): 19 s on 16 vCPUs (AMD EPYC).", "pydefect, finite-size charge corrections, 12 runs: 2 to 3 s each on 4 vCPUs (Intel Xeon), summing to 27 s.", "Our DFT code, r²SCAN single point, 3 runs (60 atoms, 1 k-point): from 20 s to 73 s (spin-polarised) on 4 vCPUs (Intel Xeon), summing to 2.2 min.", "Its runs, timed or not, include those on the perfect crystal, and any on an element, but not those behind its hull of competing phases."]}}